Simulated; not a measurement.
{"formula": "(NH4)6Sb4(SO4)3F12", "space_group": "P3", "property": "relaxed structure and ground state", "method": {"name": "B3LYP", "program": "dft", "in_general": "The crystal is relaxed with density functional theory in a plane-wave PAW code, using B3LYP, a hybrid functional that was fitted to molecules, with a fifth of exact exchange, with spin. DFT starts from a learned potential's guess (PET-MAD or PET-OMat) where that lies near the starting structure, and from the starting structure too where the guess goes far. A few collinear magnetic orders are tried wherever a moment survives, and the relaxation keeps the starting symmetry unless such an order lowers it. All this is at 0 K, for perfectly ordered crystals, without zero-point energy, spin–orbit coupling, a Hubbard U or long-range dispersion forces. Here r²SCAN relaxes each crystal first and searches its magnetic orders. B3LYP then relaxes it again on a coarser k-mesh, and its energy is corrected to the usual mesh by the change that r²SCAN shows between the two. In HSE06, where we tested it, that leaves an error of about 2 meV per atom in an insulator, and up to 20 in a metal. Where both functionals give a crystal no moments and a gap of over 0.15 eV, and r²SCAN shows that the coarser mesh displaces its structure, that is corrected in the same way."}, "structure": {"cell": {"a": 17.709, "c": 7.662}, "sites": [["N", "3d", 0.0389, 0.2808, 0], ["N", "3d", 0.0738, 0.4806, 0.6811], ["N", "3d", 0.1094, 0.7314, 0.4722], ["N", "3d", 0.2639, 0.2163, 0.7907], ["N", "3d", 0.3913, 0.1089, 0.3533], ["N", "3d", 0.4483, 0.3907, 0.16], ["H", "3d", 0.0047, 0.5612, 0.1678], ["H", "3d", 0.0462, 0.255, 0.1138], ["H", "3d", 0.0097, 0.7911, 0.7605], ["H", "3d", 0.0666, 0.2654, 0.8983], ["H", "3d", 0.0717, 0.4769, 0.5463], ["H", "3d", 0.0621, 0.6705, 0.5111], ["H", "3d", 0.0857, 0.5402, 0.7246], ["H", "3d", 0.0698, 0.3478, 0.015], ["H", "3d", 0.1211, 0.4685, 0.7258], ["H", "3d", 0.0792, 0.7676, 0.4491], ["H", "3d", 0.1382, 0.7286, 0.3588], ["H", "3d", 0.1551, 0.7596, 0.5691], ["H", "3d", 0.2566, 0.1579, 0.7498], ["H", "3d", 0.2734, 0.2223, 0.9242], ["H", "3d", 0.2824, 0.026, 0.9753], ["H", "3d", 0.3168, 0.2656, 0.726], ["H", "3d", 0.3363, 0.1092, 0.3127], ["H", "3d", 0.3897, 0.0521, 0.3166], ["H", "3d", 0.389, 0.3339, 0.1685], ["H", "3d", 0.3954, 0.1138, 0.4864], ["H", "3d", 0.4457, 0.1606, 0.3018], ["H", "3d", 0.4191, -0.0142, 0.7255], ["H", "3d", 0.488, 0.3934, 0.261], ["H", "3d", 0.4779, 0.3943, 0.0434], ["Sb", "1a", 0, 0, -0.0125], ["Sb", "1b", "1/3", "2/3", 0.4803], ["Sb", "1c", "2/3", "1/3", 0.3739], ["Sb", "3d", 0.0253, 0.1614, 0.5151], ["Sb", "3d", 0.2088, 0.7115, 0.9586], ["Sb", "3d", 0.4962, 0.1836, 0.8732], ["S", "3d", 0.1301, 0.5084, 0.2187], ["S", "3d", 0.201, 0.1658, 0.2479], ["S", "3d", 0.4888, 0.3446, 0.6156], ["O", "3d", 0.0099, 0.8141, 0.42], ["O", "3d", 0.0167, 0.8755, 0.1351], ["O", "3d", 0.0538, 0.4472, 0.3224], ["O", "3d", 0.132, 0.4685, 0.0483], ["O", "3d", 0.1241, 0.5885, 0.1851], ["O", "3d", 0.2122, 0.0884, 0.2792], ["O", "3d", 0.2118, 0.5317, 0.3131], ["O", "3d", 0.2805, 0.2352, 0.165], ["O", "3d", 0.4089, 0.3497, 0.5928], ["O", "3d", 0.4651, 0.2509, 0.6244], ["O", "3d", 0.5328, 0.3872, 0.7825], ["O", "3d", 0.5486, 0.3863, 0.4658], ["F", "3d", 0.0664, 0.2666, 0.3754], ["F", "3d", 0.0968, 0.637, 0.8404], ["F", "3d", 0.0978, 0.0238, 0.8262], ["F", "3d", 0.1106, 0.2372, 0.6988], ["F", "3d", 0.1492, 0.7562, 0.0995], ["F", "3d", 0.2025, 0.4281, 0.7713], ["F", "3d", 0.2371, 0.6492, 0.6413], ["F", "3d", 0.2458, 0.056, 0.6333], ["F", "3d", 0.3807, 0.1586, 0.9631], ["F", "3d", 0.4296, 0.0893, 0.7053], ["F", "3d", 0.4776, 0.0884, 0.034], ["F", "3d", 0.5659, 0.2636, 0.2203]], "relaxed_in": "B3LYP", "starting_structure": "one from the Crystallography Open Database (Waskowska and Lis, Acta Crystallographica C (39,1983-), 1988), to which we added H by geometry, and in which we moved one misplaced Sb site", "before_relaxation": {"space_group": "P3", "cell": {"a": 17.07, "c": 7.515}, "sites": [["N", "3d", 0.0291, 0.2685, 0], ["N", "3d", 0.0606, 0.4868, 0.6887], ["N", "3d", 0.131, 0.7407, 0.4645], ["N", "3d", 0.2683, 0.2304, 0.7914], ["N", "3d", 0.3896, 0.12, 0.3543], ["N", "3d", 0.4556, 0.3905, 0.1487], ["H", "3d", 0.0015, 0.5717, 0.1552], ["H", "3d", 0.0134, 0.2389, 0.1181], ["H", "3d", 0.0231, 0.7862, 0.7935], ["H", "3d", 0.0321, 0.2271, 0.9116], ["H", "3d", 0.0649, 0.4764, 0.5604], ["H", "3d", 0.0701, 0.6901, 0.4951], ["H", "3d", 0.0831, 0.5519, 0.7094], ["H", "3d", 0.0885, 0.3248, 0.0068], ["H", "3d", 0.0976, 0.4678, 0.7576], ["H", "3d", 0.1286, 0.7973, 0.4541], ["H", "3d", 0.1507, 0.7278, 0.3498], ["H", "3d", 0.1744, 0.7477, 0.559], ["H", "3d", 0.2539, 0.1733, 0.7308], ["H", "3d", 0.288, 0.2295, 0.9149], ["H", "3d", 0.3011, 0.0178, 0.9634], ["H", "3d", 0.3174, 0.2821, 0.7264], ["H", "3d", 0.3272, 0.1076, 0.3327], ["H", "3d", 0.391, 0.0629, 0.3463], ["H", "3d", 0.4074, 0.3271, 0.1287], ["H", "3d", 0.4094, 0.1465, 0.4744], ["H", "3d", 0.4307, 0.1632, 0.2639], ["H", "3d", 0.4545, 0.0033, 0.7273], ["H", "3d", 0.4872, 0.3947, 0.2617], ["H", "3d", 0.4993, 0.4105, 0.0491], ["Sb", "1a", 0, 0, 0.0077], ["Sb", "1b", "1/3", "2/3", 0.4666], ["Sb", "1c", "2/3", "1/3", 0.3711], ["Sb", "3d", 0.0239, 0.1556, 0.514], ["Sb", "3d", 0.2175, 0.7233, 0.9621], ["Sb", "3d", 0.5045, 0.199, 0.8701], ["S", "3d", 0.1272, 0.5138, 0.2346], ["S", "3d", 0.1971, 0.1687, 0.2434], ["S", "3d", 0.4978, 0.3628, 0.6027], ["O", "3d", 0.0105, 0.8224, 0.4264], ["O", "3d", 0.0339, 0.8732, 0.1232], ["O", "3d", 0.0396, 0.4502, 0.3115], ["O", "3d", 0.1317, 0.4834, 0.0532], ["O", "3d", 0.1349, 0.6034, 0.2238], ["O", "3d", 0.1972, 0.0808, 0.2483], ["O", "3d", 0.2011, 0.5183, 0.3431], ["O", "3d", 0.2824, 0.2392, 0.1832], ["O", "3d", 0.4187, 0.3699, 0.5562], ["O", "3d", 0.4739, 0.2661, 0.6073], ["O", "3d", 0.5281, 0.4014, 0.783], ["O", "3d", 0.5714, 0.4124, 0.4723], ["F", "3d", 0.063, 0.2652, 0.3803], ["F", "3d", 0.0971, 0.6531, 0.8515], ["F", "3d", 0.1016, 0.0297, 0.8492], ["F", "3d", 0.1081, 0.2343, 0.6973], ["F", "3d", 0.163, 0.7776, 0.0988], ["F", "3d", 0.189, 0.4282, 0.776], ["F", "3d", 0.2374, 0.6546, 0.6256], ["F", "3d", 0.2452, 0.0628, 0.6238], ["F", "3d", 0.4, 0.2003, 0.9679], ["F", "3d", 0.4201, 0.0981, 0.7242], ["F", "3d", 0.4756, 0.1054, 0.0465], ["F", "3d", 0.5625, 0.282, 0.2136]]}}, "values": {"volume_Å3_per_atom": 11.37, "density_g_per_cm3": 2.66, "band_gap_eV": 5.95, "least_direct_gap_eV": 5.95, "magnetic_order": "none"}, "notes_on_the_results": {"notes": ["Relaxed (NH₄)₆Sb₄(SO₄)₃F₁₂: space group P3, 183 atoms in the primitive cell, 11.37 Å³ per atom, 2.66 g/cm³", "Neighbours: N1, N2, N3, N4, N5 and N6 have 4 H at 1.02 to 1.04 Å. H1, H5, H6, H8, H10, H14, H16, H18, H19 and H23 have 1 N at 1.02 to 1.04 Å, and face 1 O at 1.78 to 1.99 Å (N–H···O 149 to 176°). H2, H11, H15 and H21 have 1 N at 1.02 Å, and face 1 F at 2.03 to 2.11 Å (N–H···F 144 to 173°). H3, H4, H7, H9, H12, H13, H20 and H22 have 1 N at 1.02 to 1.03 Å, and face 1 F at 1.75 to 1.98 Å (N–H···F 151 to 175°). H17 has 1 N at 1.03 Å, and faces 1 O at 2.05 Å (N–H···O 166°). H24 has 1 N at 1.02 Å, and faces 1 O at 2.25 Å (N–H···O 174°). Sb1 and Sb2 have 3 F at 1.99 to 2.00 Å and 3 O at 2.62 Å [SbF₃ trigonal pyramid]. Sb3 has 3 F at 1.97 Å and 3 O at 2.78 Å [SbF₃ trigonal pyramid]. Sb4 and Sb5 have 4 F (3 at 1.93 to 2.01 and 1 at 2.74 to 2.82 Å) and 2 O at 2.53 to 2.70 Å [SbF₃ trigonal pyramid]. Sb6 has 3 F (1 at 1.97, 1 at 1.98 and 1 at 1.99 Å) and 2 O at 2.45 and 2.57 Å. S1, S2 and S3 have 4 O at 1.47 to 1.50 Å. O1, O2, O4, O5, O6, O7, O10 and O11 have 1 S at 1.48 to 1.50 Å and 1 Sb at 2.45 to 2.70 Å (S–O–Sb 114 to 138°). O3, O8 and O9 have 1 S at 1.47 Å. O12 has 1 S at 1.48 Å and 1 Sb at 2.78 Å (S–O–Sb 120°). F1, F5, F9, F11 and F12 have 1 Sb at 1.93 to 1.99 Å. F2, F4, F8 and F10 have 1 H at 1.75 to 1.94 Å on another atom and 1 Sb at 1.97 to 2.01 Å. F3 and F7 have 2 Sb (1 at 1.99 to 2.00 and 1 at 2.74 to 2.82 Å) (141 to 143° apart). F6 has 2 H at 1.89 and 1.93 Å on other atoms and 1 Sb at 2.00 Å.", "The strongest bonds, judged by their lengths, form separate Sb₃S₃O₁₂F₉, SbSO₄F₃, NH₄ and SbF₃ groups, and the shortest contact between those is H–F at 1.75 Å. Between atoms other than H it is Sb–O at 2.62 Å.", "DFT ends in this structure from the starting structure.", "Elemental Sb couldn't be calculated in B3LYP, so there is no formation energy.", "Magnetism: no moments.", "r²SCAN had relaxed the crystal to 10.29 Å³ per atom.", "Band gap (B3LYP): 5.95 eV, direct, at Γ. On this structure r²SCAN's gap is 4.64 eV, and direct."]}, "run_times": {"this_calculation": ["The learned potential PET-MAD, first guess at the structure, which DFT may not use (183 atoms): 2.9 min on 4 vCPUs (Intel Xeon).", "r²SCAN single point, 4 runs (183 atoms): from 70 s (24 k-points) to 3.4 min (9 k-points, spin-polarised) on 16 vCPUs, summing to 7.9 min.", "r²SCAN relaxation, 5 runs (183 atoms): from 80 s (24 k-points, 2 steps) to 3.2 min (9 k-points, 11 steps) on 16 vCPUs, summing to 9.8 min.", "B3LYP relaxation (183 atoms, 2 k-points, 12 steps): 4.8 min on 32 vCPUs (Intel Xeon).", "r²SCAN single point with band energies, 2 runs (183 atoms, 9 k-points): 2.1 min (bands at 20 k-points) and 3.4 min (bands at 26 k-points) on 16 vCPUs (AMD EPYC).", "B3LYP single point with band energies (183 atoms, 3 k-points, bands at 1 k-point): 2.8 min on 32 vCPUs (AMD EPYC).", "Together these used 10 vCPU-hours."]}}